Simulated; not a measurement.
{"formula": "C10H10N2O2S", "space_group": "Cc", "property": "effective masses", "method": {"name": "r²SCAN+rVV10 without spin–orbit coupling or phonons, as the bare bands' conductivity masses, averaged over each edge's carriers at 300 K", "program": "The DFT code and BoltzTraP2 26.3.1"}, "notes": ["A carrier's mass is the harmonic mean over directions.", "The distance to the next band is the least at one k-point, among the states within 0.1 eV of the edge.", "A density-of-states mass gives the effective density of states at 300 K, and can lie under the conductivity mass where a band isn't parabolic.", "The remaining notes are on the crystal's structure and ground state.", "In a crystal of molecules, the gap in r²SCAN+rVV10 was typically 35 to 45% narrower than by G₀W₀ in our tests."], "caution": "The crystal's structure or ground state is in some doubt; see the notes after the results.", "structure": {"cell": {"a": 8.557, "b": 13.447, "c": 9.479, "beta": 114.01}, "sites": [["C", "4a", 0, 0.0012, 0], ["C", "4a", 0.0404, 0.2585, 0.7913], ["C", "4a", 0.0523, 0.3236, 0.1744], ["C", "4a", 0.0638, 0.2849, 0.3157], ["C", "4a", 0.1583, 0.4002, 0.1682], ["C", "4a", 0.1841, 0.3197, 0.4556], ["C", "4a", 0.2799, 0.4336, 0.3085], ["C", "4a", 0.3069, 0.0063, 0.2452], ["C", "4a", 0.2963, 0.3935, 0.4513], ["C", "4a", 0.3722, 0.0977, 0.1931], ["H", "4a", -0.0234, 0.2263, 0.3154], ["H", "4a", 0.0759, 0.2136, 0.895], ["H", "4a", 0.1552, 0.2798, 0.7756], ["H", "4a", 0.1478, 0.4306, 0.0589], ["H", "4a", 0.1921, 0.2892, 0.564], ["H", "4a", 0.2397, 0.0276, 0.3166], ["H", "4a", 0.4152, 0.0393, 0.819], ["H", "4a", 0.4422, 0.4639, 0.7609], ["H", "4a", 0.4531, 0.2812, 0.1898], ["H", "4a", 0.4578, 0.2058, 0.5675], ["O", "4a", 0.3521, 0.1179, 0.0628], ["O", "4a", 0.4592, 0.1537, 0.3171], ["N", "4a", 0.4108, 0.5016, 0.3439], ["N", "4a", 0.4351, 0.4364, 0.5698], ["S", "4a", 0.1795, 0.0737, 0.5888]], "relaxed_in": "r²SCAN+rVV10", "starting_structure": "a measured one from the Crystallography Open Database"}, "values": {"electron_mass_mₑ": 3.6, "electron_masses_by_direction_mₑ": {"at 16° from the normal to the bc plane": 1.8, "along b": 4.2, "at 16° from c": 28}, "electron_density_of_states_mass_mₑ": 5.8, "effective_density_of_conduction_states_at_300_K_per_cm3": 3.5e+20, "conduction_bottom_at": "Γ", "distance_to_the_next_conduction_band_eV": 0.12, "hole_mass_mₑ": 3.8, "hole_masses_by_direction_mₑ": {"at 8° from [101]": 2.8, "along b": 4.2, "along [10−1]": 5.2}, "hole_density_of_states_mass_mₑ": 3.2, "effective_density_of_valence_states_at_300_K_per_cm3": 1.4e+20, "valence_top_at": "Γ", "distance_to_the_next_valence_band_eV": 0.11}, "ground_state": {"method": "r²SCAN+rVV10", "program": "dft", "energy_above_hull_meV_per_atom": 210, "magnetic_order": "none"}, "notes_on_the_results": {"notes": ["The remaining notes are on the crystal's structure and ground state.", "Its volume ends 8% smaller and its cell's a ends 8% shorter than in the measured structure from which it began. The calculation leaves out thermal and zero-point expansion."], "on_the_method": {"known_error": "We have no test on crystals of molecules or on bands as narrow as its electrons' and holes', whose masses depend strongly on the functional, and whose real carriers often hop as small polarons."}}, "run_times": {"this_property": ["r²SCAN+rVV10 single point with band energies, 7 runs (50 atoms, 3×3×3 k-mesh): from 13 s (bands at 38 k-points) to 49 s (bands at 320 k-points) on 16 vCPUs, summing to 4.3 min.", "BoltzTraP2, band interpolation and Boltzmann transport (50 atoms, 4 bands, 576 irreducible k-points): 13 s on 4 vCPUs (Intel Xeon).", "Together these used 70 vCPU-minutes."]}}